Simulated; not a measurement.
{"formula": "Sr2Ca3Mg2", "space_group": "Cmmm", "property": "Bader charges", "method": {"name": "r²SCAN, with Bader's analysis of the density", "program": "our DFT code", "known_error": "In our tests on over 100 crystals, our DFT code's and VASP's mean charges of an element differed by 0.01 e in the median, and by about 0.3 e at most, in perchlorates, where our DFT code's match a calculation with all the electrons."}, "notes": ["Sites are numbered by element in the order of the structure's list, and are given only where an element's atoms differ by 0.05 e or more.", "A Bader charge is not an oxidation state: in a salt it's usually smaller, and in an alloy it also counts how the atoms share the space.", "Our own script averages the atoms' charges, and gives any maximum of the density on a bond between two like atoms of a non-metal or metalloid to those atoms.", "Electrons between the atoms, as in an electride, count as an atom's unless the density has a maximum there."], "values": {"mean_charges_e": {"Sr": 0.79, "Ca": 0.71, "Mg": -1.86}, "charges_of_unlike_sites_e": {"Ca1": 0.12, "Ca2": 1.0}, "mean_basin_volumes_Å3": {"Sr": 38.0, "Ca": 29.2, "Mg": 59.5}}, "structure": {"cell": {"a": 4.092, "b": 34.474, "c": 4.007}, "sites": [["Sr", "4i", 0, 0.1958, 0], ["Ca", "2c", 0.5, 0, 0.5], ["Ca", "4i", 0, 0.0768, 0], ["Mg", "4j", 0, 0.3693, 0.5]], "relaxed_in": "r²SCAN", "starting_structure": "a calculated one from the Alexandria database"}, "ground_state": {"method": "r²SCAN", "program": "our DFT code", "energy_above_hull_meV_per_atom": 59, "magnetic_order": "none"}, "run_times": {"this_property": ["Our DFT code, r²SCAN single point with Bader charges (7 atoms, 288 k-points): 20 s on 4 vCPUs (AMD EPYC)."]}}